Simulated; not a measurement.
{"formula": "YAsO4", "space_group": "I4_1/amd", "property": "relaxed structure and ground state", "method": {"name": "PBEsol", "program": "dft", "in_general": "The crystal is relaxed with density functional theory in a plane-wave PAW code, using PBEsol, a GGA functional, with spin. DFT starts from a learned potential's guess (PET-MAD or PET-OMat) where that lies near the starting structure, and from the starting structure too where the guess goes far. A few collinear magnetic orders are tried wherever a moment survives, and the relaxation keeps the starting symmetry unless such an order lowers it. All this is at 0 K, for perfectly ordered crystals, without zero-point energy, spin–orbit coupling, a Hubbard U or long-range dispersion forces."}, "values": {"volume_Å3_per_atom": 13.02, "density_g_per_cm3": 4.84, "formation_energy_eV_per_atom": -2.46, "band_gap_eV": 3.99, "least_direct_gap_eV": 3.99, "magnetic_order": "none"}, "structure": {"origin_choice": 2, "cell": {"a": 7.056, "c": 6.277}, "sites": [["Y", "4a", 0, 0.75, 0.125], ["As", "4b", 0, 0.25, 0.375], ["O", "16h", 0, 0.0681, 0.1982]], "relaxed_in": "PBEsol", "starting_structure": "a calculated one from the Materials Project", "before_relaxation": {"space_group": "I4_1/amd", "origin_choice": 2, "cell": {"a": 7.068, "c": 6.311}, "sites": [["Y", "4a", 0, 0.75, 0.125], ["As", "4b", 0, 0.25, 0.375], ["O", "16h", 0, 0.0682, 0.2]]}}, "notes_on_the_results": {"notes": ["Relaxed YAsO₄: space group I4_1/amd, 12 atoms in the primitive cell, 13.02 Å³ per atom, 4.84 g/cm³", "Neighbours: Y has 8 O (4 at 2.29 and 4 at 2.40 Å). As has 4 O at 1.70 Å [AsO₄ tetrahedron, angles 98 to 115°]. O has 1 As at 1.70 Å and 2 Y at 2.29 and 2.40 Å. The shortest Y–Y distance is 3.86 Å.", "Formation energy: −2.460 eV per atom, from hcp Y (space group P6_3/mmc), grey As (space group R-3m) and O₂ molecules.", "Magnetism: no moments survive from a start with parallel spins.", "Band gap (PBEsol): 3.99 eV, direct, at Γ. The valence bands are as high at a point near k = (0, 0, 0.22), to within 0.01 eV. Here k is in the reciprocal axes of the conventional cell."]}, "run_times": {"this_calculation": ["PBEsol single point, 2 runs (12 atoms): 8 s (4×4×4 k-mesh, spin-polarised) and 8 s (256 k-points) on 4 vCPUs (AMD EPYC).", "PBEsol relaxation (12 atoms, 4×4×4 k-mesh, 7 steps): 19 s on 4 vCPUs (AMD EPYC).", "PBEsol single point with band energies, 2 runs (12 atoms, 4×4×4 k-mesh): 4 s (bands at 21 k-points) and 6 s (bands at 60 k-points) on 4 vCPUs (AMD EPYC).", "Together these used 3.0 vCPU-minutes."]}}